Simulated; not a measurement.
{"formula": "FrPtIO6", "space_group": "P312", "property": "spin–orbit splittings at the band edges", "method": {"name": "r²SCAN with spin–orbit coupling", "program": "dft", "known_error": "In our tests on 11 semiconductors with no atom heavier than tellurium, r²SCAN's split-off energies were typically 5% under the measured ones (in Carrier and Wei, arXiv:cond-mat/0403409), while its gaps are usually too narrow, and its spin splittings have had only one test against measurement (Sakano et al., arXiv:1205.3005)."}, "notes": ["The bands, and so the gap, were made self-consistent with spin–orbit coupling, with no atom moved.", "Coordinates of k are in the reciprocal axes of the conventional cell.", "The remaining notes are on the crystal's structure and ground state.", "Nearly all the compounds of Fr from which the hull is built are copies of like elements' compounds, so a missing competing phase is likelier than usual.", "In our tests on compounds of Rh, Ir, Pd, Pt or Au with oxygen or a halogen, the gap in r²SCAN was typically 30 to 50% narrower than HSE06's, which may itself be too wide.", "With spin–orbit coupling a gap in r²SCAN is usually too narrow, so it needn't be nearer the real one than the gap without."], "caution": "Some of these results are doubtful; see the notes after them.", "structure": {"cell": {"a": 5.195, "c": 7.032}, "sites": [["Fr", "1a", 0, 0, 0], ["Pt", "1d", "1/3", "2/3", 0.5], ["I", "1f", "2/3", "1/3", 0.5], ["O", "6l", 0.3765, 0.0144, 0.6522]], "relaxed_in": "r²SCAN", "starting_structure": "a guess, made by putting other elements into another crystal's structure, with its cell estimated from like compounds, by learned potentials and a fit to DFT's volumes"}, "values": {"r²SCAN_gap_without_the_coupling_eV": 2.5, "r²SCAN_gap_with_the_coupling_eV": 2.33, "valence_top_at": "near k = (0.67, −0.33, 0.12)", "conduction_bottom_at": "near k = (0.33, 0.33, 0.14)", "valence_spin_splitting_meV": 130, "conduction_spin_splitting_meV": 160}, "ground_state": {"method": "r²SCAN", "program": "dft", "energy_above_hull_meV_per_atom": 3, "magnetic_order": "none"}, "notes_on_the_results": {"notes": ["Without the coupling, the valence edge at M has three levels within 779 meV. With it, the second pair of levels there lies 348 meV lower than the first, and the third 947 meV lower. The closest fit to one threefold level has a split-off energy of 451 meV. That doesn't count as a value, since levels so far apart may be unrelated, and fit by chance.", "Without the coupling, the conduction edge isn't a threefold level that lies clear of the other bands, so it gets no split-off energy.", "Spins at the valence edge: the band's two branches lie 131 meV apart, with their spins along [0 0 1]. The edge is a valley away from the k-points at which time reversal makes them meet, so it has no linear coefficient. Of such points the band comes nearest to the edge at M, 64 meV lower, near which its branches part by 2αk, with α of 0.29 eV Å along [0 3 1], 0.08 along [2 1 0], and next to nothing at right angles to both.", "Spins at the conduction edge: the band's two branches lie 160 meV apart, with their spins along [0 0 1]. The edge is a valley away from the k-points at which time reversal makes them meet, so it has no linear coefficient."]}, "run_times": {"this_property": ["r²SCAN+SOC single point with band energies (9 atoms, 81 k-points, with a search for the band edges over many further k-points): 2.0 min on 16 vCPUs (Intel Xeon)."]}}